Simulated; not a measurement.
{"formula": "Na3Mn2TaSe6", "space_group": "C2/m", "property": "orbital make-up of the electronic states", "method": {"name": "r²SCAN, with Löwdin's projections of the states", "program": "our DFT code", "known_error": "In our tests on 61 crystals, our DFT code and VASP agreed within 0.05 eV on a centre and 1 point on a share nine times in ten, but another choice of orbitals often changes a share by 10 to 60% of itself, and typically moves a centre by 0.1 eV, or by 0.3 for an early metal's d and 0.7 for a metal's p."}, "notes": ["Our DFT code projects the states on free atoms' orbitals, made orthogonal by Löwdin's method, and our own script averages over energy, so counts and shares are approximate.", "A shell's centre is the mean energy of the middle 80% of its filled states, over all its element's atoms, and its marks are the means around their 10% and 90% points. Its count includes its share of the bonds, so a formally empty shell has one too.", "Energies are from the valence-band top, and states are counted down to −12 eV, or −17 for Ta 5d and Se 4p. A shell may have gaps between its marks, so its centre is a mean and needn't be a level. Weight in a distant band can pull a mark far out, and the centre too.", "The shares of the highest filled and the lowest empty state are means over any states that are degenerate with them. Those within 0.3 eV can differ, since a flatter band nearby can outweigh that state.", "The rest of the states lies in shells that aren't named, such as most elements' outer s, or in no orbital, as between the atoms. Most metals' empty p shells aren't projected on, so their neighbours' counts and shares take in part of that weight.", "These states are calculated without spin–orbit coupling, which would split Se 4p and Ta 5d.", "The remaining notes are on the crystal's structure and ground state.", "r²SCAN can choose the wrong magnetic order, or give one to a crystal that really has none."], "caution": "The crystal's structure or ground state is in some doubt; see the notes after the results.", "values": {"filled_shells": {"Mn 3d": {"electrons_per_atom": 5.3, "centre_eV": -2.93, "lower_mark_eV": -4.1, "upper_mark_eV": -1.0}, "Ta 5d": {"electrons_per_atom": 3.4, "centre_eV": null, "lower_mark_eV": null, "upper_mark_eV": -1.5}, "Se 4p": {"electrons_per_atom": 4.9, "centre_eV": -2.78, "lower_mark_eV": -4.6, "upper_mark_eV": -0.9}}, "shares_within_0.3_eV_of_the_valence_band_top_percent": {"Se 4p": 68, "Mn 3d": 24, "Ta 5d": 5, "the rest": 4}, "shares_within_0.3_eV_of_the_conduction_band_bottom_percent": {"Ta 5d": 72, "Se 4p": 14, "Mn 3d": 3, "the rest": 11}, "shares_of_the_highest_filled_state_percent": {"Se 4p": 75, "Mn 3d": 21, "Ta 5d": 2, "the rest": 2}, "shares_of_the_lowest_empty_state_percent": {"Ta 5d": 77, "Se 4p": 8, "Mn 3d": 2, "the rest": 13}}, "structure": {"cell": {"a": 6.722, "b": 11.648, "c": 7.179, "beta": 108.24}, "sites": [["Na", "2a", 0, 0, 0], ["Na", "4g", 0, 0.3302, 0], ["Mn", "4h", 0, 0.1661, 0.5], ["Ta", "2d", 0, 0.5, 0.5], ["Se", "4i", 0.2517, 0, 0.7145], ["Se", "8j", 0.2319, 0.3396, 0.7148]], "relaxed_in": "r²SCAN", "starting_structure": "a calculated one from the Alexandria database"}, "ground_state": {"method": "r²SCAN", "program": "our DFT code", "energy_above_hull_meV_per_atom": 22, "magnetic_order": "antiferromagnetic"}, "notes_on_the_results": {"notes": ["Part of Ta 5d lies far down, among the s bands, which pull its lower mark down to −9.2 eV, and can pull its centre too, which comes out at −3.77 eV, so neither is given as a value.", "The remaining notes are on the crystal's structure and ground state.", "Without a U, the gap in r²SCAN of a compound with moments on an open d shell can be several times too narrow."]}, "run_times": {"this_property": ["Our DFT code, r²SCAN single point with density of states (12 atoms, 180 k-points, 800-point k-mesh for the density of states, spin-polarised): 3.7 min on 16 vCPUs (Intel Xeon)."]}}